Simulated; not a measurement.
{"formula": "La2Ni2Ga", "space_group": "C2/c", "property": "electric field gradients and quadrupole couplings", "method": {"name": "r²SCAN", "program": "our DFT code", "known_error": "In our tests on 74 crystals, 83 quadrupole couplings of various elements lay typically 10% from the measured ones, and within 25% four times in five, though small ones can be far off."}, "notes": ["The gradients are for atoms at rest. Vzz is the tensor's principal value of largest size. A coupling is the size of eQVzz/h, for the isotope's tabulated quadrupole moment Q (Stone, IAEA, INDC(NDS)-0833, 2021).", "The gradient at Ni is less sure than the known error says. In our repeats of gradients over 0.3 × 10²¹ V/m² that passed our other checks, our DFT code's and VASP's sizes differed by over a quarter at 17 of 48 sites of Ni and 12 of 44 of Ir, against 4% of all others."], "caution": "Some of these results are doubtful; see the notes after them.", "structure": {"cell": {"a": 9.517, "b": 5.558, "c": 8.008, "beta": 105.09}, "sites": [["La", "8f", 0.1464, 0.1578, 0.1476], ["Ni", "8f", 0.1328, 0.3656, 0.5021], ["Ga", "4e", 0, 0.6442, 0.25]], "relaxed_in": "r²SCAN", "starting_structure": "a calculated one from the Alexandria database"}, "values": {"sites": {"La": {"Vzz_1e21_V_per_m2": 10.7, "asymmetry": 0.64, "isotope": "139La", "quadrupole_coupling_size_MHz": 53.5, "highest_NQR_line_MHz": 11.0}, "Ni": {"Vzz_1e21_V_per_m2": 7.56, "asymmetry": 0.1, "isotope": "61Ni", "quadrupole_coupling_size_MHz": 29.6, "highest_NQR_line_MHz": 14.8}, "Ga": {"Vzz_1e21_V_per_m2": -1.69, "asymmetry": 0.04, "Vzz_axis": "at 59° to its shortest bond (to Ni)", "isotope": "69Ga", "quadrupole_coupling_size_MHz": 7.0, "highest_NQR_line_MHz": 3.5}}}, "ground_state": {"method": "r²SCAN", "program": "our DFT code", "energy_above_hull_meV_per_atom": 13, "magnetic_order": "none"}, "notes_on_the_results": {"notes": ["By Löwdin's projections, Ga's p orbital along the axis of Vzz holds 0.87 electrons, and the two across it 0.81 each on average. These counts move charge from anions to cations, so they compare only between sites with like neighbours, and to about 0.03 electron. In our tests an imbalance of under 0.2 electron followed the gradient poorly.", "At La and Ni, a coarser mesh of k-points may change the gradient by up to a quarter, or by 0.04 × 10²¹ V/m² where it is small."]}, "run_times": {"this_property": ["Our DFT code, r²SCAN single point with electric field gradients, 2 runs (10 atoms): 29 s (980 k-points) and 69 s (2,025 k-points) on 16 vCPUs.", "Our DFT code, r²SCAN single point (10 atoms, 486 k-points): 25 s on 16 vCPUs (AMD EPYC).", "Together these used 33 vCPU-minutes."]}}